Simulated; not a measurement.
{"formula": "Ni2As", "space_group": "P4/nmm", "property": "relaxed structure and formation energy", "method": {"name": "r²SCAN", "program": "dft", "known_error": "On compounds other than oxides and halides in our tests, it missed measured formation enthalpies by 0.06 eV per atom and volumes by 1.6% on average. Its competing phases and elements may have used any of our builds. Put on one zero, their energies agreed within 0.13 meV per atom in nine of ten, but about one magnetic run in fifty ended in another state."}, "notes": ["A learned potential took the relaxation's first steps, and DFT finished it. No distortion of lower symmetry was looked for, except any that an order of spins or orbitals brings, so the crystal may be unstable against one.", "The hull is built from a list of measured and predicted phases of these elements, in the same method. Most of those were relaxed by a learned potential and then loosely by DFT, which in a few left the potential's cell as it was.", "In our tests the cohesive energies of 22 transition metals missed by 0.4 eV per atom on average, and a compound carries its elements' errors in proportion.", "The states at the Fermi level are averaged over about 0.1 eV.", "A label such as Ni1 counts that element's sites, in the structure's order.", "The formation energy is relative to ferromagnetic fcc Ni and black As (not its usual form)."], "caution": "Some of these results are doubtful; see the notes after them.", "structure": {"origin_choice": 2, "cell": {"a": 3.576, "c": 5.803}, "sites": [["Ni", "2a", 0.75, 0.25, 0], ["Ni", "2c", 0.25, 0.25, 0.3352], ["As", "2c", 0.25, 0.25, 0.7297]], "relaxed_in": "r²SCAN", "before_relaxation": {"source": "a calculated one from the Alexandria database", "space_group": "P4/nmm", "origin_choice": 2, "cell": {"a": 3.617, "c": 5.848}, "sites": [["Ni", "2a", 0.75, 0.25, 0], ["Ni", "2c", 0.25, 0.25, 0.3328], ["As", "2c", 0.25, 0.25, 0.7277]]}}, "values": {"formation_energy_eV_per_atom": -0.208, "energy_above_hull_meV_per_atom": 43, "cohesive_energy_eV_per_atom": 4.27, "band_gap_eV": 0.0, "states_at_fermi_level_per_eV_per_atom": 0.9, "unenhanced_sommerfeld_coefficient_mJ_per_K2_per_mol_of_atoms": 2.12, "density_g_per_cm3": 8.61, "volume_Å3_per_atom": 12.36, "magnetic_order": "none", "dimensions_of_bonding": 3, "is_polar": false, "nearest_neighbours_Å": {"Ni–As": 2.29}, "neighbours": {"Ni1": "4 As at 2.38 Å and 8 Ni (4 at 2.53 and 4 at 2.64 Å) [NiAs₄ tetrahedron, angles 97 to 116°]", "Ni2": "5 As (1 at 2.29 and 4 at 2.56 Å) and 4 Ni at 2.64 Å", "As": "9 Ni (1 at 2.29, 4 at 2.38 and 4 at 2.56 Å)"}, "lowest_mixture_of_other_formulas": [{"formula": "Ni12As5", "space_group": "I4/m", "share_of_atoms": 0.691, "formation_energy_eV_per_atom": -0.224, "structure_is_by_analogy": true}, {"formula": "Ni11As8", "space_group": "P4_12_12", "share_of_atoms": 0.309, "formation_energy_eV_per_atom": -0.309, "structure_is_from": "the Materials Project"}], "energy_above_that_mixture_meV_per_atom": 43}, "notes_on_the_results": {"notes": ["In a separate calculation of its elastic constants at 0 K, a strain lowered the structure's energy, so it came out mechanically unstable. These values are for it undistorted.", "Through its 4 As, Ni1 shares edges with 8 Ni, and corners with 16 Ni (Ni–As–Ni 97 to 131°). Through its 5 As, Ni2 shares edges with 12 Ni, and corners with 16 Ni (Ni–As–Ni 129 to 163°).", "Another structure of this formula, one built by analogy with a form of Pd₂As, in space group Cmc2_1, lies 33 meV per atom below the crystal. That structure has a formation energy of −0.240 eV per atom and 12.2 Å³ per atom, and is listed with 12 atoms in its primitive cell. On its own mesh of k-points, that structure's gap is zero in r²SCAN.", "The relaxed crystal is itself among the listed phases, one built by analogy.", "No lower state came from starting with parallel or opposed spins."]}, "run_times": {"relaxation_and_ground_state": ["The learned potential PET-OMat, first guess at the structure, which DFT may not use (6 atoms): 10 s on 4 vCPUs (AMD EPYC).", "r²SCAN single point, 11 runs: from 7 s (6 atoms, 392 k-points, light settings) to 23 s (6 atoms, 392 k-points, spin-polarised, light settings) on 4 vCPUs (Intel Xeon), summing to 2.4 min.", "r²SCAN single point (12 atoms, 200 k-points, spin-polarised, light settings): 8 s on 16 vCPUs (AMD EPYC).", "r²SCAN relaxation (6 atoms, 512 k-points, 5 steps): 14 s on 4 vCPUs (Intel Xeon).", "r²SCAN single point with band energies (6 atoms, 576 k-points, bands at 260 k-points): 16 s on 4 vCPUs (Intel Xeon).", "Together these used 14 vCPU-minutes."]}}